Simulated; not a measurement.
{"formula": "YAuSnS3", "space_group": "Cmcm", "property": "refractive index and optical absorption", "method": {"name": "r²SCAN by independent particles, moved to HSE06's gap, without excitons, local fields, phonons or spin–orbit coupling", "program": "dft", "known_error": "In our tests on 54 crystals with direct gaps over 1.2 eV, it missed the refractive index measured below the gap by 3% on average, while Abbe numbers were about a quarter too high, and absorption near the edge was often only half the measured."}, "notes": ["If p, d or f levels of Au form a band edge, spin–orbit coupling mixes them, which can brighten a weak or forbidden transition, though not one that parity forbids, and can shrink the spread between polarisations.", "The onsets share the error of HSE06's gap. In our tests on 150 semiconductors to which it gave 1 to 4 eV, HSE06 missed the measured gap by 0.3 eV on average, and was up to about 1 eV too narrow in ionic ones."], "caution": "Some of these results are doubtful; see the notes after them.", "values": {"refractive_index_at_long_wavelengths": 3.06, "electronic_permittivity": 9.35, "refractive_index_at_589_nm": 3.93, "refractive_index_at_589_nm_by_polarisation": {"along a": 3.79, "along b": 4.25, "along c": 3.74}, "birefringence_at_long_wavelengths": 0.162, "birefringence_at_589_nm": 0.502, "abbe_number": null, "onset_of_direct_absorption_at_1_per_μm_eV": 2.03, "onset_above_band_gap_eV": 0.65, "onset_of_direct_absorption_at_10_per_μm_eV": 2.27, "direct_absorption_at_589_nm_per_μm": 1.7, "efficiency_of_an_ideal_solar_cell_0.5_μm_thick_by_direct_absorption_percent": 17.2}, "structure": {"cell": {"a": 4.049, "b": 14.152, "c": 10.207}, "sites": [["Y", "4a", 0, 0, 0], ["Au", "4c", 0, 0.3472, 0.25], ["Sn", "4c", 0, 0.6923, 0.25], ["S", "4c", 0, 0.066, 0.25], ["S", "8f", 0, 0.369, 0.0235]], "relaxed_in": "r²SCAN", "starting_structure": "a calculated one from the Open Quantum Materials Database"}, "ground_state": {"method": "r²SCAN", "program": "dft", "energy_above_hull_meV_per_atom": 46, "magnetic_order": "none"}, "notes_on_the_results": {"notes": ["Every transition is moved up by 0.31 eV, which makes the least direct gap 1.48 eV, as in HSE06. The band gap in HSE06 is 1.39 eV, and without phonons nothing is absorbed between the two.", "The transition across r²SCAN's least direct gap, at Γ, is forbidden or nearly so: its Kane energy 2|p|²/m is under 0.01 eV. The first transition at that point whose mean Kane energy is 1 eV or more lies 0.75 eV higher.", "Direct absorption that is under 1 per μm, but can still matter in a thick piece, begins at the least direct gap of 1.48 eV.", "Some polarisation reaches 1 per μm at 1.79 eV, and at 2.19 eV all of them do, a spread of 0.40 eV. By axis, it is first reached at 2.11 eV along a, 1.79 eV along b and 2.19 eV along c.", "Up to 8 eV, the mean ε₂, smoothed by 0.1 eV, has a peak of 13 at 3.9 eV.", "Light of 589 nm lies above the direct gap, so the index there is the real part of a complex one, which we haven't tested and which can change fast with the wavelength. The mean index rises by 0.3961 from 656 to 486 nm, for an Abbe number of 7.4, which doesn't count, since the crystal absorbs at or near those wavelengths.", "Sunlight (AM1.5G) offers 33.4 mA/cm² above the band gap of 1.39 eV, of which a film 500 nm thick on a mirror, with no reflection at its front, absorbs 17.4 by direct transitions. With only the radiative loss of a perfect absorber with that gap, a film's efficiency would be 17.2%.", "The remaining notes are on the crystal's structure and ground state.", "At its size, the gap in r²SCAN is typically 20 to 40% too narrow, by our tests, and can be under half the real one."]}, "run_times": {"this_property": ["HSE06 single point with band energies (12 atoms, 81 k-points, bands at 8 k-points): 27 s on 16 vCPUs (AMD EPYC).", "r²SCAN single point with independent-particle optics (12 atoms, 81 k-points, 126 bands, k·p interpolation between the k-points): 72 s on 4 vCPUs (AMD EPYC).", "r²SCAN single point with independent-particle optics (12 atoms, 81 k-points, 1 k-point for the optics, 29 empty bands): 20 s on 4 vCPUs (AMD EPYC).", "Together these used 13 vCPU-minutes."]}}